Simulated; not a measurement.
{"formula": "Ga2V3O8", "space_group": "Cmce", "property": "surface energy and work function", "of": {"face": "(0 2 1)", "terminations": ["V, with 2 Ga at 0.63 Å beneath it as cut", "2 Ga, with 6 O at 0.57 Å beneath it as cut"]}, "method": {"name": "r²SCAN on a slab", "program": "dft", "known_error": "In our r²SCAN tests on four faces of Fe and Ni, work functions were 0.25 to 1.0 eV too low, and Fe's mean surface energy matched measurement; other magnets' are untested."}, "notes": ["The slab was started in the crystal's magnetic order, and no other was tried at the face.", "The surface stress is rough: in our test on one face of a metal, it went from 0.8 to 1.9 N/m with the mesh and the thickness.", "The moments are sizes, for each element's outermost atoms, however deep those lie. Each is within a sphere whose radius is about 0.4 of its atom's shortest bond, so a change in that bond at the face changes the value by that alone.", "The cut breaks 6.8 Ga–O (1.83 to 1.89 Å) and 5.1 V–O (1.95 to 2.01 Å) bonds per nm², for the two new faces together.", "The slab's two sides differ, so its energy and stress are their means, and any pair of numbers is in the order of the terminations.", "The slab's atoms weren't shaken in DFT, so any distortion that orders the orbitals at the face may have been missed. In our tests with a U on six faces whose ions have a choice of orbitals, shaking lowered two surface energies, by 12 and 23%.", "The slab is bare and stoichiometric. A learned potential (PET-OMat) chose its cut and starting positions, from which r²SCAN relaxed it, with its middle held. A reconstruction may have been missed, and no other thickness was tried.", "The remaining notes are on the crystal's structure and ground state.", "Without a U, r²SCAN can turn an insulating oxide or halide with moments into a metal.", "r²SCAN can give a metal moments that are too large, or that the real one lacks, and can choose the wrong order."], "caution": "Some of these results are doubtful; see the notes after them.", "structure": {"cell": {"a": 5.832, "b": 11.561, "c": 8.217}, "sites": [["Ga", "8f", 0, 0.1254, 0.3836], ["V", "4a", 0, 0, 0], ["V", "8e", 0.25, 0.3676, 0.25], ["O", "8f", 0, 0.0046, 0.7561], ["O", "8f", 0, 0.2448, 0.7569], ["O", "16g", 0.2451, 0.1149, 0.9841]], "relaxed_in": "r²SCAN", "starting_structure": "a calculated one from the Alexandria database", "slab": {"atoms": 78, "thickness_A": 14.2, "surface_cell": {"a": 5.83, "b": 10.45, "gamma": 74.0}}}, "values": {"mean_surface_energy_J_per_m2": 1.02, "work_function_eV": [4.11, 5.24], "mean_tensile_surface_stress_averaged_over_directions_N_per_m": -1.7, "outer_atoms_move_out_from_slab_middle_A": [{"V": -0.71}, {"Ga": {"least": -1.61, "greatest": -0.36}}], "moment_within_spheres_of_topmost_atoms_μB": [{"V": 0.99}, {"V": {"least": 0.64, "greatest": 1.4}}], "their_moment_within_spheres_in_the_crystal_μB": [{"V": 1.2}, {"V": 1.23}]}, "ground_state": {"method": "r²SCAN", "program": "dft", "energy_above_hull_meV_per_atom": 37, "magnetic_order": "antiferromagnetic"}, "notes_on_the_results": {"notes": ["Relaxing forms new V–O bonds of 1.73 Å in place of severed ones.", "It moves V atoms by up to 1.7 Å, so the values are of a face that has rearranged, and may no longer end as it was cut.", "Relaxed in a learned potential, the crystal itself gains a little by distorting, which may have lowered this surface energy by up to 0.06 J/m².", "In r²SCAN+U (U = 1 eV on V) the crystal has a gap of 0.48 eV. Here it's relaxed and cut without the U, which our slabs keep only for closed shells, or for magnets with a clear gap. The slab's d or f electrons may still have settled in other orbitals than the crystal's, which isn't checked directly.", "The remaining notes are on the crystal's structure and ground state.", "In its magnetic order, a distortion strains the crystal by up to 0.3% and shifts atoms by up to 0.07 Å, which is averaged out in the structure that is given."]}, "run_times": {"this_property": ["The learned potential PET-OMat, first guess at the structure, which DFT may not use (26 atoms): 7 s on 4 vCPUs (AMD EPYC).", "The learned potential PET-OMat, screening and relaxations of candidate slabs, 4 runs: from 69 s (at most 96 atoms, 1 face) to 8.1 min (at most 161 atoms, 8 faces) on 16 vCPUs (AMD EPYC), summing to 15 min.", "r²SCAN relaxation in a fixed cell, 3 runs (spin-polarised, cell with vacuum): from 2.6 min (52 atoms, 35 k-points, 7 steps) to 19 min (78 atoms, 28 k-points, 18 steps) on 16 vCPUs (AMD EPYC), summing to 30 min.", "r²SCAN single point, 6 runs (spin-polarised): from 2.0 min (26 atoms, 720 k-points) to 12 min (78 atoms, 60 k-points, cell with vacuum) on 16 vCPUs (AMD EPYC), summing to 29 min.", "r²SCAN single point with band energies (52 atoms, 70 k-points, bands at 29 k-points, spin-polarised, cell with vacuum): 5.1 min on 16 vCPUs (AMD EPYC).", "Together these used 21 vCPU-hours.", "These runs were for 3 cuts of its faces together."]}}